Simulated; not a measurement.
{"formula": "GeSe2", "space_group": "Ibam", "property": "relaxed structure and formation energy", "method": {"name": "r²SCAN+rVV10", "program": "dft", "known_error": "On crystals of molecules or chains in our tests, it missed measured formation enthalpies by 0.07 eV per atom and volumes by 3% on average. Its competing phases and elements may have used one too. Put on one zero, their energies agreed within 0.13 meV per atom in nine of ten, but about one magnetic run in fifty ended in another state."}, "notes": ["A learned potential took the relaxation's first steps, and DFT finished it. No distortion of lower symmetry was looked for, except any that an order of spins or orbitals brings, so the crystal may be unstable against one.", "The hull is built from a list of measured and predicted phases of these elements, in the same method. Most of those were relaxed by a learned potential and then loosely by DFT, which in a few left the potential's cell as it was.", "The formation energy is relative to diamond Ge and trigonal Se.", "The gap in r²SCAN+rVV10 is typically 20 to 30% too narrow, by our tests."], "caution": "Some of these results are doubtful; see the notes after them.", "values": {"formation_energy_eV_per_atom": -0.261, "energy_above_hull_meV_per_atom": 40, "cohesive_energy_eV_per_atom": 3.42, "band_gap_eV": 1.15, "gap_is_direct": false, "least_direct_gap_eV": 1.27, "density_g_per_cm3": 4.4, "volume_Å3_per_atom": 29.04, "magnetic_order": "none", "dimensions_of_bonding": 1, "is_polar": false, "nearest_neighbours_Å": {"Ge–Se": 2.37}, "neighbours": {"Ge": "4 Se at 2.37 Å [GeSe₄ tetrahedron, angles 99 to 119°]", "Se": "2 Ge at 2.37 Å (81° apart)"}, "shortest_distances_of_other_pairs_Å": {"Ge–Ge": 3.07}, "lowest_mixture_of_other_formulas": [{"formula": "Ge4Se9", "space_group": "Pca2_1", "share_of_atoms": 0.867, "formation_energy_eV_per_atom": -0.271, "structure_is_from": "the Materials Project"}, {"formula": "GeSe", "space_group": "R-3m", "share_of_atoms": 0.133, "formation_energy_eV_per_atom": -0.242, "structure_is_from": "Alexandria"}], "energy_above_that_mixture_meV_per_atom": 7}, "measured": ["Measured on GeSe2 (P21/c): band gap 2.5 eV (crystalline).", "Measured on GeSe2 (P21/c): band gap 2.74 eV (at an unstated temperature).", "Measured on GeSe2 (phase not stated): cohesive energy 3.14 eV per atom (heats of formation).", "Measured on GeSe2 (orthorhombic): density 4.345 g/cm³.", "Measured on GeSe2 (layered, α-GeS2 type, P21/c): density 4.39 g/cm³.", "Measured on GeSe2 (phase not stated): formation enthalpy -93.2 kJ/mol, or -0.322 eV/atom (single crystal, 298.15 K, mean of two discrepant calorimetric methods, uncertainty 12 kJ/mol, fluorine combustion).", "Measured on GeSe2 (phase not stated): formation enthalpy -93.2 kJ/mol (single crystal, 298.15 K, mean of two discrepant calorimetric methods, uncertainty 12 kJ/mol, fluorine combustion).", "Measured on GeSe2 (phase not stated): formation enthalpy -93.2 kJ/mol, or -0.32198 eV/atom (298.15 K).", "Measured on GeSe2 (amorphous): optical gap 2.18 eV (298 K, Tauc gap).", "Measured on GeSe2 (amorphous): optical gap 2.2 eV (optical absorption)."], "structure": {"cell": {"a": 6.254, "b": 9.082, "c": 6.135}, "sites": [["Ge", "4a", 0, 0, 0.25], ["Se", "8j", 0.2165, 0.1319, 0]], "relaxed_in": "r²SCAN+rVV10", "before_relaxation": {"source": "a calculated one from the Alexandria database", "space_group": "Ibam", "cell": {"a": 6.49, "b": 10.594, "c": 6.244}, "sites": [["Ge", "4a", 0, 0, 0.25], ["Se", "8j", 0.2018, 0.1193, 0]]}}, "notes_on_the_results": {"notes": ["In a separate calculation of its elastic constants at 0 K, a strain lowered the structure's energy, so it came out mechanically unstable. These values are for it undistorted.", "The strongest bonds, judged by their lengths, form chains, and the shortest contact between those is Se–Se at 3.77 Å.", "The crystal lies 40 meV per atom above another structure of this formula, one from the Materials Project in space group I-42d, whose strongest bonds, judged by their lengths, form a three-dimensional network. That structure has a formation energy of −0.301 eV per atom and 27.1 Å³ per atom, and is listed with 6 atoms in its primitive cell. On its own mesh of k-points, that structure's gap is 1.9 eV in r²SCAN+rVV10. The Materials Project or the COD lists a sample in that space group.", "The GeSe in the mixture lies 29 meV per atom below a measured form, which is in space group Pnma (COD 1528768).", "No moments survive from a start with parallel spins.", "The band gap is indirect, from a point near k = (0.66, 0, 0) to the zone-boundary point k = (0, 1, 0). The least direct gap lies at the zone-boundary point k = (0, 1, 0). Here k is in the reciprocal axes of the conventional cell."]}, "run_times": {"relaxation_and_ground_state": ["The learned potential PET-MAD, first guess at the structure, which DFT may not use (6 atoms): 8 s on 4 vCPUs (AMD EPYC).", "r²SCAN+rVV10 single point (6 atoms, 48 k-points, spin-polarised): 5 s on 4 vCPUs (AMD EPYC).", "r²SCAN+rVV10 relaxation, 2 runs (6 atoms, 48 k-points): 6 s (2 steps) and 10 s (8 steps) on 4 vCPUs (AMD EPYC).", "r²SCAN+rVV10 relaxation (6 atoms, 6×6×6 k-mesh, 6 steps): 9 s on 16 vCPUs (AMD EPYC).", "r²SCAN+rVV10 single point with band energies, 2 runs (6 atoms, 48 k-points): 5 s (bands at 15 k-points) and 6 s (bands at 77 k-points) on 4 vCPUs (AMD EPYC).", "Together these used 5.1 vCPU-minutes."]}}